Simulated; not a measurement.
{"formula": "V6GaAl", "space_group": "Amm2", "property": "plasma frequency and Fermi velocity", "method": {"name": "r²SCAN", "program": "The DFT code and BoltzTraP2 26.3.1", "known_error": "In our tests on 28 metals, its plasma frequencies missed the measured ones by 13% in the median and were mostly too high, most of all in the magnets Fe and FeSn, at 1.7 and 2.6 times the measured."}, "notes": ["BoltzTraP2 interpolated the bands from 1417 irreducible k-points. The sums over the Fermi surface are at 300 K, without spin–orbit coupling. The plasma frequency is Drude's, unscreened. All electrons are taken to have one mean free path λ, which isn't calculated. Correlations that make electrons heavier are left out.", "These are the figures of the magnetic order that is given, and can change much with that order.", "The remaining notes are on the crystal's structure and ground state.", "r²SCAN can give a metal moments that are too large, or that the real one lacks, and can choose the wrong order."], "structure": {"cell": {"a": 4.286, "b": 5.798, "c": 8.82}, "sites": [["V", "2a", 0, 0, 0], ["V", "2b", 0.5, 0, 0.2656], ["V", "4d", 0, 0.2519, 0.7427], ["V", "4e", 0.5, 0.2507, 0.5254], ["Ga", "2a", 0, 0, 0.4849], ["Al", "2b", 0.5, 0, 0.7848]], "relaxed_in": "r²SCAN", "starting_structure": "a calculated one from the Alexandria database"}, "values": {"plasma_frequency_eV": 1.94, "rms_fermi_velocity_1e5_m_per_s": 2.09, "resistivity_times_mean_free_path_1e-16_ohm_m2": 28.7, "lowest_plasma_frequency_eV": 1.84, "highest_plasma_frequency_eV": 2.08, "resistivity_times_mean_free_path_along_best_axis_1e-16_ohm_m2": 24.8, "resistivity_times_mean_free_path_along_worst_axis_1e-16_ohm_m2": 31.5}, "ground_state": {"method": "r²SCAN", "program": "dft", "energy_above_hull_meV_per_atom": 56, "magnetic_order": "antiferromagnetic"}, "notes_on_the_results": {"notes": ["The plasma frequency is 2.08 eV along a, 1.89 along b and 1.84 along c, with a root mean square of 1.94. On their own k-mesh, these sums have 0.45 states per eV and atom at the Fermi level.", "The resistivity times λ is 24.8 × 10⁻¹⁶ Ω m² along a, 30.7 along c and 31.5 along b, with a harmonic mean of 28.7."]}, "run_times": {"this_property": ["r²SCAN single point with band energies, 6 runs (8 atoms, 768 k-points, spin-polarised): from 30 s (bands at 200 k-points) to 50 s (bands at 545 k-points) on 16 vCPUs (AMD EPYC), summing to 4.2 min.", "BoltzTraP2, band interpolation and Boltzmann transport, 3 runs (8 atoms, 10 bands): from 5 s (200 irreducible k-points) to 11 s (1,417 irreducible k-points) on 4 vCPUs (AMD EPYC), summing to 22 s.", "Together these used 69 vCPU-minutes."]}}